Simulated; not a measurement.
{"formula": "YHf2N3", "space_group": "Immm", "property": "band gap", "method": {"name": "HSE06, without phonons or spin–orbit coupling", "program": "dft", "known_error": "In our tests HSE06 closed several narrow gaps, of up to 0.3 eV, and an optical one of 0.75 eV. A zero can also be false where the real crystal has a lower symmetry."}, "notes": ["The calculation keeps the crystal's symmetry, so it could miss a gap that needs orbitals or charges to order, or atoms to pair."], "caution": "The crystal's structure or ground state is in some doubt; see the notes after the results.", "values": {"band_gap_eV": 0.0}, "structure": {"cell": {"a": 3.26, "b": 4.648, "c": 9.838}, "sites": [["Y", "2a", 0, 0, 0], ["Hf", "4i", 0, 0, 0.3346], ["N", "2d", 0.5, 0, 0.5], ["N", "4j", 0.5, 0, 0.1782]], "relaxed_in": "r²SCAN", "starting_structure": "a calculated one from the Alexandria database"}, "ground_state": {"method": "r²SCAN", "program": "dft", "energy_above_hull_meV_per_atom": 51, "band_gap_eV": 0.0, "band_gap_with_spin_orbit_eV": 0.0, "magnetic_order": "none"}, "notes_on_the_results": {"notes": ["The remaining notes are on the crystal's structure and ground state.", "Another structure of this formula, one from OQMD in space group P-3m1, lies 35 meV per atom below the crystal."]}, "run_times": {"this_property": ["HSE06 single point with band energies (6 atoms, 243 k-points, bands at 9 k-points): 1.9 min on 16 vCPUs (AMD EPYC)."]}}